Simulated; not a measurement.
{"material": "amorphous SiO₂/largely crystalline HfO₂ with an oxide layer of 75% Ta and 25% In", "family": "dipole layers between amorphous silica and largely crystalline hafnia", "design": {"dopant": "In", "codopant": "Ta", "share": 75}, "added_cations_1e14_per_cm2": {"In": 1.81, "Ta": 5.44}, "method": "Learned potentials made this structure. NEP89 quenched the two films, and PET-MAD relaxed them, and then, with every mass set to 25 u, melted the middle of the stack at 5000 K, held it at 3200 K for 4.5 ps, cooled it to 1400 K in 9 ps and then to 100 K, and relaxed it. r²SCAN at 500 eV (PAW, Γ point, dipole correction) then relaxed it for up to 12 steps, towards 0.12 eV/Å. Atoms tagged 0 stayed where the potentials put them, and those tagged 2 moved as one body. The undoped stacks' and crystalline oxides' values were calculated beforehand in the DFT code, with the same PAW files. A threshold shift is the vacuum step of a blank, which is the same stack with a layer of HfO₂, less this stack's.", "check_against_measurements": "This method missed its check: for six elements, differences between mean shifts were 0.32 V off, where 0.25 was allowed and predicting no change gives 0.44. That supports a large change's direction, and not its size. The other quantities are unchecked. No measured shift was compared for In.", "limits": "There is no silicon channel, gate metal or fixed charge, and the layer was put at the interface by hand. The potentials have no explicit long-range electrostatics. PET-MAD's energies favour large dipoles more than r²SCAN's do, so it probably exaggerates differences between layers. The slab's free faces can set its gap. The melt's height is fixed by an assumed volume for each oxide, which the added thickness mostly repeats.", "note": "This is one small glass. Its step scatters from glass to glass by 0.6 to 1.2 V, depending on the layer, so only the mean of many is a prediction. A state's shares are as the DFT code divides it among the atoms, and another division would give other shares.", "zero_of_the_shifts": "The blank only adds HfO₂ to HfO₂, which should shift nothing, yet its vacuum step lies 0.26 ± 0.05 V from that of the stack with no layer, for an unknown cause. So the zero of these shifts is unsure by about that much, and those from the blank were mostly more negative than the measured ones. This layer's mean shift is negative from the blank and positive from the stack with no layer, so the calculation doesn't show which way it moves a threshold.", "threshold_shift_of_all_cells_V": {"mean": -0.148, "standard_error": 0.063, "cells": 125, "mean_from_the_stack_with_no_layer": 0.108}, "r2SCAN": {"vacuum_step_hafnia_less_silica_eV": -1.262, "slab_gap_eV": 3.974, "highest_filled_state_shares": {"O": 0.95, "Si": 0.0, "Hf": 0.05, "Ta": 0.0, "In": 0.0}, "lowest_empty_state_shares": {"O": 0.47, "Si": 0.0, "Hf": 0.28, "Ta": 0.12, "In": 0.13}, "threshold_shift_V": -0.414, "largest_force_left_eV_per_angstrom": 0.068, "dopants": {"In": {"effective_coordination_number": 4.31, "oxygen_bond_angstrom": 2.072, "share_of_its_oxygens_on_Si": 0.22, "share_of_its_oxygens_on_Hf": 0.78}, "Ta": {"effective_coordination_number": 4.87, "oxygen_bond_angstrom": 1.921, "share_of_its_oxygens_on_Si": 0.23, "share_of_its_oxygens_on_Hf": 0.5}}, "Si_O_Si_bridges": 44, "oxygens_on_one_Si": 8, "O_O_bonds": 0}, "structure_from_the_learned_potentials": {"cell_angstrom": [10.5, 10.5, 30.0], "elements": "O O O O Si O O Si Si Si O O Si O O O O Si Si O O O O O Si Si O Si O O O O O Si Si Si O Si Si Si Si O O O O O O Si O O O O O O O O O O Si Si Si O O Si O O Si O O O Si O O O Hf O O Hf O O O Hf O O Hf O Hf Hf O O O O Hf Hf Hf O O O Hf Hf O O O O O O O Hf Hf Hf Hf O O Hf Hf O O O O Hf O O Hf Hf O Hf O Hf O O O Hf O O O O O O Hf O O O O O O O O O O O O Ta Ta O O Ta In In O O O O O O Ta O Ta O O Ta", "tags": "01001011111001110110111010011010100000000111001001101010000100000110111021211212122221222112111221122222221111111222111112112112121212122222121111111111111111111111111111", "positions_angstrom": [[6.782, 2.084, 7.682], [9.525, 7.716, 10.922], [2.41, 1.189, 8.48], [6.141, 0.869, 5.443], [1.032, 7.519, 14.197], [6.708, 7.78, 6.711], [5.089, 8.661, 10.686], [9.152, 1.554, 11.926], [0.327, 4.952, 9.878], [3.918, 7.006, 13.788], [2.586, 2.952, 12.104], [4.824, 8.987, 5.564], [7.979, 6.825, 7.129], [4.829, 6.655, 12.467], [4.609, 6.213, 9.933], [1.171, 6.157, 10.666], [10.348, 5.186, 8.365], [2.497, 0.454, 9.915], [8.138, 7.794, 10.084], [9.706, 1.882, 8.085], [1.289, 1.014, 10.842], [6.374, 6.902, 16.706], [9.587, 5.116, 10.994], [5.014, 4.557, 7.88], [6.135, 9.87, 11.042], [10.426, 5.354, 6.749], [1.465, 5.712, 6.297], [1.242, 2.556, 11.317], [2.201, 9.405, 9.512], [2.702, 5.34, 8.575], [0.99, 3.492, 10.032], [10.083, 3.88, 6.193], [10.422, 2.648, 12.289], [9.359, 0.531, 8.919], [7.016, 2.098, 6.07], [4.957, 0.007, 6.171], [5.346, 5.989, 5.621], [6.513, 0.741, 8.54], [1.21, 9.049, 8.203], [5.143, 7.518, 6.231], [9.977, 2.309, 6.539], [6.975, 6.779, 10.654], [9.48, 0.694, 13.253], [0.048, 6.708, 13.161], [9.336, 6.486, 6.254], [7.905, 10.429, 8.558], [3.759, 1.041, 10.766], [2.366, 6.455, 7.448], [0.948, 1.643, 6.204], [5.86, 10.19, 12.596], [6.105, 0.722, 10.106], [7.331, 5.355, 7.318], [0.849, 7.392, 18.692], [8.602, 1.874, 5.73], [4.168, 3.601, 10.151], [1.222, 7.476, 7.993], [6.362, 3.542, 5.67], [3.753, 7.246, 7.094], [2.174, 0.802, 6.884], [5.392, 7.087, 11.0], [5.979, 4.816, 6.599], [10.334, 9.829, 8.478], [5.356, 10.391, 7.769], [4.13, 4.898, 9.196], [1.809, 9.721, 6.856], [7.585, 9.207, 10.698], [4.023, 2.557, 11.396], [3.577, 0.885, 6.063], [9.323, 0.928, 10.475], [0.232, 2.248, 18.451], [10.329, 6.486, 11.576], [8.545, 7.534, 8.449], [7.664, 5.57, 22.731], [0.129, 4.451, 19.953], [2.413, 6.689, 23.027], [2.405, 6.702, 20.781], [4.233, 0.508, 14.954], [9.415, 1.438, 23.028], [5.836, 9.676, 16.694], [7.662, 8.096, 22.538], [0.653, 4.922, 17.47], [4.163, 4.106, 24.127], [4.154, 2.849, 22.544], [5.913, 8.062, 24.49], [2.412, 1.44, 23.029], [0.353, 8.872, 14.75], [5.915, 6.688, 23.022], [4.162, 9.355, 24.125], [2.416, 5.255, 24.557], [0.276, 9.894, 18.844], [9.36, 1.917, 20.825], [0.66, 8.096, 22.541], [9.49, 3.999, 18.219], [0.673, 8.607, 17.043], [4.042, 0.591, 20.111], [5.916, 5.254, 24.551], [0.661, 2.846, 22.546], [2.819, 9.432, 20.328], [2.799, 1.008, 16.077], [5.914, 1.438, 23.027], [9.414, 2.81, 24.499], [2.41, 8.062, 24.497], [5.913, 0.002, 24.554], [2.414, 0.004, 24.555], [4.162, 0.323, 22.735], [7.662, 2.846, 22.543], [5.375, 9.429, 19.737], [2.18, 4.948, 15.992], [7.417, 9.664, 20.681], [0.771, 2.568, 20.401], [4.056, 7.843, 20.385], [3.606, 1.345, 18.272], [7.374, 8.983, 14.564], [0.663, 9.351, 24.126], [7.664, 9.35, 24.124], [9.414, 0.001, 24.555], [6.064, 0.956, 20.982], [9.331, 9.562, 20.99], [5.336, 2.821, 19.516], [9.422, 0.69, 17.993], [9.604, 6.921, 20.89], [7.664, 0.321, 22.737], [1.662, 5.534, 19.172], [7.366, 2.401, 19.987], [9.412, 8.059, 24.493], [0.415, 8.557, 20.42], [2.587, 3.671, 19.637], [7.665, 4.104, 24.124], [7.776, 0.382, 19.188], [9.412, 5.253, 24.553], [4.331, 7.545, 18.404], [0.664, 4.103, 24.13], [2.381, 1.432, 20.927], [5.912, 2.814, 24.495], [9.627, 1.396, 15.991], [0.664, 0.32, 22.736], [0.665, 5.568, 22.737], [2.412, 2.813, 24.5], [9.415, 6.687, 23.024], [4.155, 8.098, 22.541], [5.814, 6.806, 20.916], [4.162, 5.572, 22.736], [8.606, 3.185, 14.194], [7.475, 8.117, 19.14], [7.945, 4.402, 19.63], [0.76, 3.944, 14.952], [1.253, 6.849, 15.696], [1.446, 1.345, 14.687], [3.62, 5.739, 14.764], [2.128, 9.805, 16.805], [2.445, 7.629, 13.406], [5.718, 9.847, 14.5], [10.346, 2.396, 14.521], [4.724, 8.227, 14.493], [7.727, 2.269, 11.958], [5.942, 8.343, 17.913], [7.736, 6.3, 20.3], [9.075, 9.948, 14.831], [6.713, 1.244, 14.62], [5.183, 2.702, 12.49], [8.199, 2.442, 18.131], [3.051, 3.058, 16.506], [3.19, 5.22, 17.821], [9.339, 9.449, 16.855], [6.608, 5.095, 16.243], [8.346, 4.874, 16.76], [6.816, 2.738, 13.598], [5.524, 4.106, 17.312], [6.32, 4.409, 14.525], [3.945, 3.342, 18.301]]}, "structure_after_r2SCAN": {"cell_angstrom": [10.5, 10.5, 30.0], "elements": "O O O O Si O O Si Si Si O O Si O O O O Si Si O O O O O Si Si O Si O O O O O Si Si Si O Si Si Si Si O O O O O O Si O O O O O O O O O O Si Si Si O O Si O O Si O O O Si O O O Hf O O Hf O O O Hf O O Hf O Hf Hf O O O O Hf Hf Hf O O O Hf Hf O O O O O O O Hf Hf Hf Hf O O Hf Hf O O O O Hf O O Hf Hf O Hf O Hf O O O Hf O O O O O O Hf O O O O O O O O O O O O Ta Ta O O Ta In In O O O O O O Ta O Ta O O Ta", "tags": "01001011111001110110111010011010100000000111001001101010000100000110111021211212122221222112111221122222221111111222111112112112121212122222121111111111111111111111111111", "positions_angstrom": [[6.782, 2.084, 7.682], [9.532, 7.709, 10.901], [2.41, 1.189, 8.48], [6.141, 0.869, 5.443], [1.019, 7.536, 14.09], [6.708, 7.78, 6.711], [5.108, 8.672, 10.596], [9.154, 1.596, 11.872], [0.334, 4.924, 9.864], [3.905, 7.076, 13.723], [2.6, 2.953, 12.064], [4.824, 8.987, 5.564], [7.979, 6.825, 7.129], [4.872, 6.732, 12.449], [4.607, 6.207, 9.937], [1.169, 6.128, 10.651], [10.348, 5.186, 8.365], [2.507, 0.434, 9.904], [8.142, 7.802, 10.074], [9.706, 1.882, 8.085], [1.306, 0.994, 10.836], [6.336, 7.008, 16.484], [9.58, 5.093, 10.957], [5.014, 4.557, 7.88], [6.137, 9.876, 11.002], [10.426, 5.354, 6.749], [1.465, 5.712, 6.297], [1.267, 2.542, 11.276], [2.21, 9.39, 9.502], [2.702, 5.34, 8.575], [1.008, 3.469, 9.987], [10.083, 3.88, 6.193], [10.439, 2.668, 12.226], [9.359, 0.531, 8.919], [7.016, 2.098, 6.07], [4.957, 0.007, 6.171], [5.346, 5.989, 5.621], [6.513, 0.741, 8.54], [1.21, 9.049, 8.203], [5.143, 7.518, 6.231], [9.977, 2.309, 6.539], [6.983, 6.783, 10.629], [9.483, 0.72, 13.176], [0.021, 6.669, 13.124], [9.336, 6.486, 6.254], [7.905, 10.429, 8.558], [3.772, 1.022, 10.742], [2.366, 6.455, 7.448], [0.948, 1.643, 6.204], [5.821, 10.217, 12.532], [6.114, 0.742, 10.097], [7.331, 5.355, 7.318], [0.8, 7.419, 18.502], [8.602, 1.874, 5.73], [4.172, 3.583, 10.118], [1.222, 7.476, 7.993], [6.362, 3.542, 5.67], [3.753, 7.246, 7.094], [2.174, 0.802, 6.884], [5.406, 7.11, 10.965], [5.979, 4.816, 6.599], [10.334, 9.829, 8.478], [5.356, 10.391, 7.769], [4.13, 4.898, 9.196], [1.809, 9.721, 6.856], [7.598, 9.214, 10.699], [4.032, 2.54, 11.36], [3.577, 0.885, 6.063], [9.353, 0.916, 10.462], [0.188, 2.264, 18.235], [10.316, 6.46, 11.54], [8.545, 7.534, 8.449], [7.585, 5.552, 22.491], [0.022, 4.43, 19.755], [2.333, 6.671, 22.788], [2.334, 6.685, 20.577], [4.254, 0.661, 14.817], [9.335, 1.42, 22.789], [5.794, 9.798, 16.571], [7.583, 8.078, 22.299], [0.591, 4.944, 17.286], [4.083, 4.088, 23.888], [4.075, 2.831, 22.305], [5.834, 8.044, 24.251], [2.333, 1.422, 22.789], [0.332, 8.897, 14.607], [5.835, 6.67, 22.783], [4.082, 9.337, 23.886], [2.336, 5.237, 24.318], [0.282, 9.937, 18.659], [9.29, 1.881, 20.58], [0.58, 8.078, 22.302], [9.416, 4.003, 18.0], [0.683, 8.664, 16.878], [3.945, 0.529, 19.947], [5.836, 5.236, 24.312], [0.581, 2.828, 22.307], [2.731, 9.384, 20.138], [2.819, 1.055, 15.972], [5.834, 1.42, 22.788], [9.334, 2.792, 24.26], [2.331, 8.044, 24.257], [5.833, -0.016, 24.314], [2.334, -0.014, 24.316], [4.083, 0.305, 22.496], [7.583, 2.828, 22.304], [5.303, 9.397, 19.584], [2.18, 4.984, 15.877], [7.357, 9.674, 20.469], [0.696, 2.564, 20.177], [3.994, 7.792, 20.143], [3.625, 1.39, 18.145], [7.325, 8.988, 14.449], [0.583, 9.333, 23.887], [7.584, 9.332, 23.885], [9.334, -0.017, 24.316], [5.965, 0.984, 20.74], [9.268, 9.56, 20.759], [5.324, 3.001, 19.365], [9.371, 0.699, 17.845], [9.544, 6.912, 20.653], [7.584, 0.303, 22.498], [1.54, 5.534, 19.01], [7.295, 2.427, 19.774], [9.333, 8.041, 24.254], [0.375, 8.572, 20.207], [2.489, 3.681, 19.486], [7.585, 4.086, 23.884], [7.686, 0.382, 18.976], [9.333, 5.235, 24.314], [4.262, 7.595, 18.159], [0.584, 4.085, 23.891], [2.292, 1.404, 20.699], [5.833, 2.796, 24.256], [9.622, 1.424, 15.872], [0.584, 0.302, 22.496], [0.586, 5.55, 22.498], [2.332, 2.795, 24.261], [9.336, 6.669, 22.785], [4.075, 8.08, 22.302], [5.73, 6.753, 20.673], [4.083, 5.554, 22.497], [8.634, 3.214, 14.093], [7.411, 8.126, 18.943], [7.901, 4.397, 19.432], [0.8, 3.974, 14.805], [1.274, 6.895, 15.59], [1.457, 1.354, 14.583], [3.669, 5.808, 14.712], [2.183, 9.812, 16.648], [2.419, 7.614, 13.277], [5.692, 9.909, 14.439], [10.377, 2.416, 14.425], [4.612, 8.346, 14.441], [7.738, 2.322, 11.856], [5.887, 8.394, 17.721], [7.674, 6.308, 20.06], [9.032, 9.956, 14.702], [6.776, 1.251, 14.534], [5.195, 2.677, 12.439], [8.137, 2.447, 17.923], [3.021, 3.106, 16.394], [3.122, 5.28, 17.725], [9.314, 9.469, 16.708], [6.535, 5.186, 16.058], [8.26, 4.948, 16.61], [6.844, 2.758, 13.514], [5.436, 4.228, 17.133], [6.32, 4.445, 14.358], [3.904, 3.411, 18.19]]}, "run_times": ["melt and quench of 2 cells with the learned potential PET-MAD, 64 runs (170 atoms): 2,376 to 5,275 s each on 4 vCPUs (AMD EPYC, Intel Xeon).", "r²SCAN relaxation, 128 runs (170 atoms): 103 to 959 s each on 16 vCPUs (AMD EPYC, Intel Xeon).", "HSE06 single point, 4 runs (170 atoms): 453 to 756 s each on 16 vCPUs (AMD EPYC, Intel Xeon)."]}